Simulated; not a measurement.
{"formula": "ZnHf6N3", "space_group": "P2_1/m", "property": "Bader charges", "method": {"name": "r²SCAN, with Bader's analysis of the density", "program": "our DFT code", "known_error": "In our tests on over 100 crystals, our DFT code's and VASP's mean charges of an element differed by 0.01 e in the median, and by about 0.3 e at most, in perchlorates, where our DFT code's match a calculation with all the electrons."}, "notes": ["Sites are numbered by element in the order of the structure's list, and are given only where an element's atoms differ by 0.05 e or more.", "A Bader charge is not an oxidation state: in a salt it's usually smaller, and in an alloy it also counts how the atoms share the space.", "Our own script averages the atoms' charges, and gives any maximum of the density on a bond between two like atoms of a non-metal or metalloid to those atoms.", "Electrons between the atoms, as in an electride, count as an atom's unless the density has a maximum there.", "The values leave out spin–orbit coupling."], "values": {"mean_charges_e": {"Zn": -1.48, "Hf": 1.23, "N": -1.97}, "charges_of_unlike_sites_e": {"Hf1": 1.78, "Hf2": 1.16, "Hf3": 0.76, "Hf4": 1.44, "Hf5": 1.05, "Hf6": 1.19}, "mean_basin_volumes_Å3": {"Zn": 22.6, "Hf": 15.7, "N": 11.8}}, "structure": {"cell": {"a": 9.966, "b": 3.19, "c": 10.099, "beta": 108.32}, "sites": [["Zn", "2e", 0.1117, 0.25, 0.365], ["Hf", "2e", 0.0438, 0.25, 0.8737], ["Hf", "2e", 0.2592, 0.25, 0.169], ["Hf", "2e", 0.4487, 0.25, 0.7355], ["Hf", "2e", 0.6406, 0.25, 0.5472], ["Hf", "2e", 0.6536, 0.25, 0.0507], ["Hf", "2e", 0.8432, 0.25, 0.3615], ["N", "2e", 0.2358, 0.25, 0.7861], ["N", "2e", 0.4507, 0.25, 0.3584], ["N", "2e", 0.858, 0.25, 0.9767]], "relaxed_in": "r²SCAN", "starting_structure": "a calculated one from the Alexandria database"}, "ground_state": {"method": "r²SCAN", "program": "our DFT code", "energy_above_hull_meV_per_atom": 93, "magnetic_order": "none"}, "run_times": {"this_property": ["Our DFT code, r²SCAN single point with Bader charges (20 atoms, 300 k-points): 50 s on 16 vCPUs (AMD EPYC)."]}}